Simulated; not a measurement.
{"formula": "C14H20N6NiS4", "space_group": "P-1", "property": "effective masses", "method": {"name": "r²SCAN+rVV10 without spin–orbit coupling or phonons, as the bare bands' conductivity masses, averaged over each edge's carriers at 300 K", "program": "The DFT code and BoltzTraP2 26.3.1"}, "notes": ["A carrier's mass is the harmonic mean over directions.", "The distance to the next band is the least at one k-point, among the states within 0.1 eV of the edge.", "A density-of-states mass gives the effective density of states at 300 K, and can lie under the conductivity mass where a band isn't parabolic.", "Values are capped at 50 mₑ. A heavier mass is only rough, and the interpolation's noise can make it far too light.", "Coordinates of k are in the reciprocal axes of the conventional cell."], "caution": "Some of these results are doubtful; see the notes after them.", "structure": {"cell": {"a": 7.312, "b": 8.394, "c": 9.994, "alpha": 65.17, "beta": 64.55, "gamma": 85.38}, "sites": [["Ni", "1a", 0, 0, 0], ["C", "2i", 0.0513, 0.7038, 0.7111], ["C", "2i", 0.0619, 0.8285, 0.7682], ["C", "2i", 0.1655, 0.9953, 0.6629], ["C", "2i", 0.2699, 0.0508, 0.4923], ["C", "2i", 0.3294, 0.8344, 0.228], ["C", "2i", 0.377, 0.5219, 0.3071], ["C", "2i", 0.3967, 0.7057, 0.0334], ["N", "2i", 0.0398, 0.599, 0.6666], ["N", "2i", 0.2995, 0.6734, 0.2089], ["N", "2i", 0.3576, 0.1021, 0.3509], ["H", "2i", 0.1454, 0.6394, 0.2539], ["H", "2i", 0.2469, 0.806, 0.3569], ["H", "2i", 0.2703, 0.9425, 0.156], ["H", "2i", 0.293, 0.4964, 0.4356], ["H", "2i", 0.3535, 0.4066, 0.2906], ["H", "2i", 0.3417, 0.8209, 0.9651], ["H", "2i", 0.353, 0.5906, 0.0249], ["H", "2i", 0.4918, 0.865, 0.1867], ["H", "2i", 0.4387, 0.2717, 1.0122], ["H", "2i", 0.461, 0.4419, 0.7367], ["S", "2i", 0.0615, 0.2333, 0.0222], ["S", "2i", 0.1719, 0.1458, 0.7383]], "relaxed_in": "r²SCAN+rVV10", "starting_structure": "a measured one from the Crystallography Open Database"}, "values": {"electron_mass_mₑ": 7.8, "electron_masses_by_direction_mₑ": {"along b": 2.7, "at 20° from the normal to the ab plane": "over 50", "at 6° from the normal to the bc plane": "over 50"}, "electron_density_of_states_mass_mₑ": 11, "effective_density_of_conduction_states_at_300_K_per_cm3": 8.9e+20, "conduction_bottom_at": "zone-boundary point k = (0.5, 0, 0.5)", "distance_to_the_next_conduction_band_eV": 0.07, "hole_mass_mₑ": 16, "hole_masses_by_direction_mₑ": {"at 2° from a": 6.2, "at 8° from b": "over 50", "at 3° from the normal to the ab plane": "over 50"}, "hole_density_of_states_mass_mₑ": 9.7, "effective_density_of_valence_states_at_300_K_per_cm3": 7.6e+20, "valence_top_at": "zone-boundary point k = (0, 0.5, 0)", "distance_to_the_next_valence_band_eV": 0.86}, "ground_state": {"method": "r²SCAN+rVV10", "program": "dft", "energy_above_hull_meV_per_atom": 240, "magnetic_order": "none"}, "notes_on_the_results": {"notes": ["Electrons, whose edge lies at the zone-boundary point k = (0.5, 0, 0.5): 2.71 mₑ along b, 72 at 20° from the normal to the ab plane and 360 at 6° from the normal to the bc plane, with a harmonic mean of 7.79. Their density-of-states mass, with all bands and valleys, is 10.8 mₑ. At the edge's own wavevector, the next band lies 0.24 eV higher. Among the states within 0.1 eV of the edge, that vertical distance falls to about 0.07 eV.", "Holes, whose edge lies at the zone-boundary point k = (0, 0.5, 0): 6.16 mₑ at 2° from a, 53 at 8° from b and 170 at 3° from the normal to the ab plane, with a harmonic mean of 16.0. Their density-of-states mass, with all bands and valleys, is 9.68 mₑ. At the edge's own wavevector, the next band lies 0.97 eV lower. Among the states within 0.1 eV of the edge, that vertical distance falls to about 0.86 eV.", "HSE06 puts the conduction bottom at zone-boundary point k = (0.5, 0, 0), so the electrons' masses may differ from these.", "The gap of these bands, 1.23 eV, is well under HSE06's with spin–orbit coupling, 2.09, so their edges may be other states than the real ones, or have other shapes.", "The remaining notes are on the crystal's structure and ground state.", "Its volume ends 6% smaller than in the measured structure from which it began. The calculation leaves out thermal and zero-point expansion.", "In our tests on crystals of molecules, so narrow a gap in r²SCAN+rVV10 was typically 40 to 50% narrower than HSE06's."], "on_the_method": {"known_error": "We have no test on crystals of molecules or on bands as narrow as its electrons' and holes', whose masses depend strongly on the functional, and whose real carriers often hop as small polarons."}}, "run_times": {"this_property": ["r²SCAN+rVV10 single point with band energies, 5 runs (45 atoms, 24 k-points): from 8 s (bands at 1 k-point) to 34 s (bands at 320 k-points) on 16 vCPUs, summing to 2.0 min.", "BoltzTraP2, band interpolation and Boltzmann transport (45 atoms, 4 bands, 324 irreducible k-points): 3 s on 4 vCPUs (AMD EPYC).", "Together these used 32 vCPU-minutes."]}}